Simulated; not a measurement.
{"formula": "Hf2NbGa", "space_group": "P4/mmm", "property": "electric field gradients and quadrupole couplings", "method": {"name": "r²SCAN", "program": "dft", "known_error": "In our tests on 74 crystals, 83 quadrupole couplings of various elements lay typically 10% from the measured ones, and within 25% four times in five, though small ones can be far off."}, "notes": ["The gradients are for atoms at rest. Vzz is the tensor's principal value of largest size. A coupling is the size of eQVzz/h, for the isotope's tabulated quadrupole moment Q (Stone, IAEA, INDC(NDS)-0833, 2021).", "Spin–orbit coupling is left out, which can move the gradients at and beside Hf. In our tests it moved some heavy elements' by next to nothing, and Bi's in Bi₂Se₃ by over half."], "caution": "Some of these results are doubtful; see the notes after them.", "structure": {"cell": {"a": 3.458, "c": 6.396}, "sites": [["Hf", "2g", 0, 0, 0.2506], ["Nb", "1c", 0.5, 0.5, 0], ["Ga", "1d", 0.5, 0.5, 0.5]], "relaxed_in": "r²SCAN", "starting_structure": "a calculated one from the Alexandria database"}, "values": {"sites": {"Hf": {"Vzz_1e21_V_per_m2": 1.86, "asymmetry": 0.0, "isotope": "177Hf", "quadrupole_coupling_size_MHz": 152, "highest_NQR_line_MHz": 32.6}, "Nb": {"Vzz_1e21_V_per_m2": 8.12, "asymmetry": 0.0, "isotope": "93Nb", "quadrupole_coupling_size_MHz": 62.9, "highest_NQR_line_MHz": 10.5}, "Ga": {"Vzz_1e21_V_per_m2": -3.43, "asymmetry": 0.0, "Vzz_axis": "along c (towards a neighbouring Nb)", "isotope": "69Ga", "quadrupole_coupling_size_MHz": 14.2, "highest_NQR_line_MHz": 7.09}}}, "ground_state": {"method": "r²SCAN", "program": "dft", "energy_above_hull_meV_per_atom": 92, "magnetic_order": "none"}, "notes_on_the_results": {"notes": ["By Löwdin's projections, Ga's p orbital along the axis of Vzz holds 0.91 electrons, and the two across it 0.81 each on average. These counts move charge from anions to cations, so they compare only between sites with like neighbours, and to about 0.03 electron. In our tests an imbalance of under 0.2 electron followed the gradient poorly.", "At Hf and Nb, a coarser mesh of k-points may change the gradient by up to a quarter, or by 0.04 × 10²¹ V/m² where it is small."]}, "run_times": {"this_property": ["r²SCAN single point with electric field gradients (4 atoms, 12,696 k-points): 18 s on 16 vCPUs (AMD EPYC).", "r²SCAN single point with electric field gradients (4 atoms, 5,202 k-points): 29 s on 4 vCPUs (AMD EPYC).", "r²SCAN single point (4 atoms, 2,744 k-points): 14 s on 4 vCPUs (AMD EPYC).", "Together these used 7.7 vCPU-minutes."]}}